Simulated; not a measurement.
{"step": "Nb(CH3NCH2)* → Nb* + CH3NCH2*", "face": "NbSi₂(10-12)", "about": "Part of a network of reactions for the thermal atomic layer deposition of NbSi2 on itself. The slab was cut from the crystal at rev-vdW-DF2's lattice (a = 4.810, c = 6.607 Å), and is 7.6 Å thick, with its lowest 52% of atoms held and Si outermost. In rev-vdW-DF2 it had the lowest surface energy, by only 1 to 3%, of 24 endings of 6 low-index faces that aren't polar, each in its smallest cell, at chemical potentials midway between those of the film's equilibria with its two neighbouring solids. In rev-vdW-DF2's tests of this slab with Cl, CO and an adatom, a finer k-mesh than the energies' moved an energy of adsorption by up to 0.006 eV (0.5%), a wider cell (where the site was the same) by 0.01 eV (1.0%), and more held layers by 0.03 eV (2.5%), where the percentages are of those energies' mean size.", "method": "Plane-wave PAW DFT in our DFT code. rev-vdW-DF2 made the structures and vibrations, from starts that learned potentials proposed, and r²SCAN+rVV10, optB88-vdW and RPBE are single points on those structures. optB88-vdW is close kin to rev-vdW-DF2, so their agreement shows little, and RPBE has no dispersion, so it binds large fragments too weakly. A star marks what is adsorbed. Each fragment is alone in its cell on a clean face, where a film that grows is crowded and rough. Energies are electronic, with no zero-point energy unless they say so. The slab is Nb27Si60, with its lowest 45 atoms held, in a cell of 1.53 nm² by 25 Å, with a dipole correction. Its k-mesh is 2×2 shifted for structures and 3×3 shifted for energies, which are extrapolated from a Gaussian smearing of 0.2 eV. Each energy had a search for lower electronic states. rev-vdW-DF2's also tested for a magnet, and the other methods have spin only where it found one. Wavenumbers are with the slab held still, so by the reduced mass the stretch of a bond to one of its atoms is too low, by up to about half where that atom is much the lighter. Reactants and products are each at their lowest found, and apart, from runs that aren't among those timed here. Atoms count as bonded within 1.22 times the sum of their covalent radii plus 0.1 Å, and hollows of different stacking aren't told apart.", "search": "The learned potential PET-MAD began 18 scans and 40 guesses with the bonds half made, and refined the lowest, which it also tried at 24 other places. Another learned potential climbed from 32 copies of the lowest tops. DFT tried 4 of the lowest paths, and a lower one may exist. Moves between sites and conformers are taken to be faster than the step. One calculator jumped between all these structures, which is the likely cause of any warning on its trajectory's energy.", "known_errors": ["Against 15 barriers of small molecules on Ru, Rh, Ir and NiAl, derived from measurements (three are those of functionals that match molecular beams, one of them RPBE), the mean absolute error was 0.41 eV (46% of the mean size) in rev-vdW-DF2, 0.50 (55%) in r²SCAN+rVV10, 0.35 (39%) in optB88-vdW and 0.16 (18%) in RPBE. On average rev-vdW-DF2 put the 7 from the gas 0.56 eV (77%) too low, the 5 splittings on the surface 0.29 eV (31%) too low and the 3 recombinations 0.28 eV (22%) too high. In rev-vdW-DF2, 29 differences between them of over 0.2 eV (0.87 on average) were 58% off, and 86% had the right sign. So rev-vdW-DF2 missed our pass mark (0.2 eV and 25%, with differences under 50% off and 85% right in sign). RPBE met it. Trends between faces are barely tested. No measured case had a halogen, a precursor or a large ligand, or was on Mo or a silicide.", "In all 26 whole reactions that were checked against tabulated enthalpies (of metal halides, carbonyls and RuO₄), all four methods put the way from the gaseous precursor to the film too far uphill, by a mean 1.6 to 1.9 eV a molecule (47% to 57% of the mean size). Their spread doesn't show this error, and how it's shared among the steps is unknown.", "A random 162 steps were searched again on PET-MAD alone, about three times as hard and from another seed. In rev-vdW-DF2 its top was over 0.1 eV lower (about 14% of a typical barrier) in 24, and that much higher in 11. Only 10 of the lower ones were converged saddles that lead to the products, and those were at most 0.5 eV lower.", "As a test of the program alone, VASP made r²SCAN+rVV10 single points on the same structures for 1099 steps of smaller fragments without spin. Its barriers differed from our DFT code's by a mean 0.004 eV (0.6% of their mean size), and by at most 0.03."], "outcome": "The top is a saddle that was converged on DFT's forces, with a negative curvature along its mode. DFT relaxations from its two sides gave the structures before and after it. Those could stop at 0.05 eV/Å, so either may be a shelf and no true minimum.", "top_above_the_reactants_eV": {"rev-vdW-DF2": 1.19, "r²SCAN+rVV10": 1.23, "optB88-vdW": 1.19, "RPBE": 1.71, "range": "0.52 eV, 39% of their mean size (0.04 eV without RPBE)"}, "reaction_energy_eV": {"rev-vdW-DF2": 0.29, "r²SCAN+rVV10": 0.09, "optB88-vdW": 0.29, "RPBE": 0.66, "range": "0.57 eV, 171% of their mean size (0.20 eV without RPBE)", "signs": "agree"}, "rates": {"about": "By transition-state theory, at kT/h over the highest in free energy of the top and the two sides, with no tunnelling, diffusion or count of equivalent paths. Where two fragments meet, a constant is per site, and is to be multiplied by both coverages. The adsorbate's atoms vibrate harmonically on a rigid slab, with imaginary modes and those under 50 cm⁻¹ raised to that, which understates the entropy of what is loosely bound.", "°C": [200, 300, 400], "forward": {"rev-vdW-DF2_zero_point_change_to_the_top_eV": -0.03, "rev-vdW-DF2_prefactor_over_the_top_at_300_°C_per_s": "7.0e+11", "log10_rate_constant_per_s": {"rev-vdW-DF2": [-0.4, 1.7, 3.2], "r²SCAN+rVV10": [-0.9, 1.3, 2.9], "optB88-vdW": [-0.4, 1.7, 3.2], "RPBE": [-6.0, -2.9, -0.7], "range": [5.6, 4.6, 3.9], "range_without_RPBE": [0.5, 0.4, 0.3]}}, "backward": {"rev-vdW-DF2_zero_point_change_to_the_top_eV": -0.07, "rev-vdW-DF2_prefactor_over_the_top_at_300_°C_per_s": "6.8e+12", "log10_rate_constant_per_s": {"rev-vdW-DF2": [4.0, 5.5, 6.7], "r²SCAN+rVV10": [1.3, 3.4, 4.8], "optB88-vdW": [4.0, 5.6, 6.7], "RPBE": [2.4, 4.2, 5.5], "range": [2.7, 2.2, 1.9], "range_without_RPBE": [2.7, 2.2, 1.9]}}}, "in_rev-vdW-DF2": {"apart": {"Nb(CH3NCH2)*": "Nb to 2 Nb and 5 Si; C to 1 Si", "Nb*": "Nb to 3 Nb and 6 Si", "CH3NCH2*": "C to 1 Si; N to 1 Nb and 1 Si"}, "along_the_path": {"before": {"eV_against_the_top_on_the_structures_mesh": -0.61, "parting_Nb1–N5_Å": 2.06, "bonded": "Nb to 3 Nb and 3 Si; C to 1 Si; N to 1 Nb"}, "top": {"eV_against_the_top_on_the_structures_mesh": 0.0, "parting_Nb1–N5_Å": 2.58, "bonded": "Nb to 3 Nb and 3 Si; C to 1 Si; N to 1 Nb and 1 Si"}, "after": {"eV_against_the_top_on_the_structures_mesh": -0.33, "parting_Nb1–N5_Å": 3.42, "bonded": "Nb to 3 Nb and 3 Si; C to 1 Si; N to 1 Nb and 1 Si"}}, "at_the_top": {"bonds_to_the_slab_Å": {"Nb1–Si(s)": [2.52, 2.57, 2.63], "Nb1–Nb(s)": [2.61, 3.08, 3.36], "C2–Si(s)": [1.95], "N5–Si(s)": [2.28], "N5–Nb(s)": [2.31]}, "own_bonds_Å": {"C2–H3": 1.11, "C2–H4": 1.11, "Nb1–N5": 2.58, "C2–N5": 1.49, "Nb1–C6": 2.76, "N5–C6": 1.46, "C6–H7": 1.1, "C6–H8": 1.1, "Nb1–H9": 2.24, "C6–H9": 1.15}, "bader_charge_e": -0.48, "bader_charges_e": {"Nb1": 0.69, "C2": -0.32, "H3": 0.01, "H4": 0.0, "N5": -1.16, "C6": 0.29, "H7": 0.05, "H8": 0.04, "H9": -0.09}, "work_function_eV": {"clean": 4.98, "with_it": 4.3}, "d_band_centre_of_the_bonded_atoms_when_clean_eV": 0.62, "largest_move_of_a_slab_atom_Å": 1.21, "wavenumbers_cm-1": "189i 134 151 175 185 203 242 261 289 380 590 679 852 1023 1077 1098 1137 1171 1343 1390 1396 1485 2426 2869 2919 2928 3003", "structure_Å": "Nb1 0.00 0.00 0.45; C2 2.55 1.87 1.51; H3 3.03 2.76 1.97; H4 2.40 1.12 2.31; N5 1.25 2.22 0.87; C6 0.17 2.39 1.83; H7 -0.66 2.97 1.41; H8 0.52 2.84 2.77; H9 -0.29 1.39 2.18; Si(s) 0.26 -0.89 -2.01; Nb(s) 1.18 1.50 -1.33; Nb(s) -2.10 -2.04 -1.20; Nb(s) 2.49 -1.35 -0.75; Si(s) -2.43 0.30 -0.12; Si(s) 0.17 -2.54 0.14; Si(s) 3.49 1.02 0.04; Si(s) 1.89 3.96 -0.46"}}, "notes_on_the_results": {"doubts": ["Nb* moves an atom of the slab by 0.81 Å, so it doesn't simply lie on the face as that was cut.", "The top moves an atom of the slab by 1.21 Å, so it doesn't simply lie on the face as that was cut."]}, "run_times": ["a search for a fragment's poses with the learned potential PET-MAD (96 atoms): 573 s on 16 vCPUs (AMD EPYC).", "a search for a step's saddles with the learned potential PET-MAD (96 atoms): 1,464 s on 16 vCPUs (AMD EPYC).", "rev-vdW-DF2 search for a saddle and its ends in our DFT code, with the learned potential PET-MAD choosing the steps, 2 runs (96 atoms): 371 to 756 s each on 16 vCPUs (AMD EPYC).", "rev-vdW-DF2 relaxation of a slab in our DFT code (87 atoms): 33 s on 16 vCPUs (AMD EPYC).", "rev-vdW-DF2 single point on a slab in our DFT code, with a search for lower electronic states, 3 runs (87 to 96 atoms): 16 to 266 s each on 16 vCPUs (AMD EPYC).", "r²SCAN+rVV10 single point on a slab in our DFT code, with a search for lower electronic states, 2 runs (87 to 96 atoms): 89 to 157 s each on 16 vCPUs (AMD EPYC).", "optB88-vdW single point on a slab in our DFT code, with a search for lower electronic states, 2 runs (87 to 96 atoms): 48 to 54 s each on 16 vCPUs (AMD EPYC).", "RPBE single point on a slab in our DFT code, with a search for lower electronic states, 2 runs (87 to 96 atoms): 24 to 43 s each on 16 vCPUs (AMD EPYC).", "searches for saddles and their ends with a learned potential, and not DFT (96 atoms): 13 s on one shared H100.", "rev-vdW-DF2 force constants of an adsorbate by finite differences in our DFT code, 2 runs (96 atoms): 815 to 1,278 s each on 16 vCPUs (Intel Xeon)."]}